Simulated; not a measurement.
{"formula": "AmI2", "space_group": "P2_1/c", "property": "Bader charges", "method": {"name": "r²SCAN+rVV10, with Bader's analysis of the density", "program": "our DFT code", "known_error": "In our tests on over 100 crystals, our DFT code's and VASP's mean charges of an element differed by 0.01 e in the median, and by about 0.3 e at most, in perchlorates, where our DFT code's match a calculation with all the electrons."}, "notes": ["A Bader charge is not an oxidation state: in a salt it's usually smaller, and in an alloy it also counts how the atoms share the space.", "Our own script averages the atoms' charges, and gives any maximum of the density on a bond between two like atoms of a non-metal or metalloid to those atoms.", "The values leave out spin–orbit coupling.", "The remaining notes are on the crystal's structure and ground state.", "Nearly all the compounds of Am from which the hull is built are copies of like elements' compounds, so a missing competing phase is likelier than usual.", "In our tests against measurement, r²SCAN bound trivalent americium too weakly, by about 0.8 eV for each Am atom, and tetravalent by 0.4. So it can make americium divalent where it really isn't.", "r²SCAN puts the filled 5f levels of americium too high and the empty ones too low, so the real gap may be much wider than r²SCAN's, as it was by 1.5 to 2 eV in our tests of three dioxides.", "The ground state's two gaps alone don't show whether spin–orbit coupling has inverted the bands.", "With spin–orbit coupling a gap in r²SCAN+rVV10 is usually too narrow, unless the bands are inverted, so it needn't be nearer the real one than the gap without.", "r²SCAN+rVV10 can choose the wrong magnetic order, or give one to a crystal that really has none."], "caution": "The crystal's structure or ground state is in some doubt; see the notes after the results.", "values": {"mean_charges_e": {"Am": 1.41, "I": -0.7}, "mean_basin_volumes_Å3": {"Am": 25.2, "I": 45.9}}, "structure": {"cell": {"a": 7.389, "b": 8.207, "c": 7.779, "beta": 97.52}, "sites": [["Am", "4e", 0.2069, 0.0558, 0.3082], ["I", "4e", 0.0865, 0.7241, 0.5025], ["I", "4e", 0.3993, 0.1068, 0.717]], "relaxed_in": "r²SCAN+rVV10", "starting_structure": "a measured one from the Crystallography Open Database"}, "ground_state": {"method": "r²SCAN+rVV10", "program": "our DFT code", "energy_above_hull_meV_per_atom": 0, "magnetic_order": "ferromagnetic"}, "notes_on_the_results": {"notes": ["The remaining notes are on the crystal's structure and ground state.", "Its volume ends 6% smaller than in the measured structure from which it began, which is beyond the usual error.", "The gap depends on the magnetic order: on the k-points of the final runs in r²SCAN+rVV10, an order with opposed spins at +4.2 meV per Am has a gap about 0.3 eV wider than the given order's."]}, "run_times": {"this_property": ["Our DFT code, r²SCAN+rVV10 single point with Bader charges (12 atoms, 128 k-points, spin-polarised): 92 s on 16 vCPUs (AMD EPYC)."]}}